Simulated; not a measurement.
{"formula": "Bi2MoO6", "space_group": "Cmce", "property": "surface energy and band edges", "of": {"face": "(1 3 0)", "termination": "O, with O at 0.52 Å and Bi2MoO2 at 1.27 Å beneath it as cut"}, "method": {"name": "r²SCAN on a slab", "program": "dft"}, "notes": ["The cut isn't flat, but goes round some atoms.", "The cut breaks 9.6 Bi–O (2.23 to 2.40 Å) and 3.2 Mo–O (1.93 Å) bonds per nm², besides 6.4 Bi–O (2.90 Å) contacts, for the two new faces together.", "The slab is bare and stoichiometric. A learned potential (PET-OMat) chose its cut and starting positions, from which r²SCAN relaxed it, with its middle held.", "The values leave out spin–orbit coupling.", "The remaining notes are on the crystal's structure and ground state.", "A real form can lie above another if it is made at high pressure or temperature. DFT can also misrank two forms, as r²SCAN puts rutile above anatase, and hcp Co above bcc.", "The ground state's two gaps alone don't show whether spin–orbit coupling has inverted the bands."], "caution": "Some of these results are doubtful; see the notes after them.", "values": {"surface_energy_J_per_m2": null, "ionisation_energy_eV": null, "electron_affinity_eV": null}, "structure": {"cell": {"a": 5.374, "b": 16.632, "c": 5.387}, "sites": [["Bi", "8f", 0, 0.1726, 0.4769], ["Mo", "4a", 0, 0, 0], ["O", "8e", 0.25, 0.2499, 0.25], ["O", "8e", 0.25, 0.4813, 0.25], ["O", "8f", 0, 0.1099, 0.0766]], "relaxed_in": "r²SCAN", "starting_structure": "a calculated one from the Materials Project", "slab": {"atoms": 90, "thickness_A": 19.3, "surface_cell": {"a": 5.39, "b": 11.58, "gamma": 90.0}}}, "ground_state": {"method": "r²SCAN", "program": "dft", "energy_above_hull_meV_per_atom": 59, "magnetic_order": "none"}, "notes_on_the_results": {"notes": ["More than 3.5 Å below the face, neighbouring atoms move 0.5 Å against each other as the slab relaxes, so it may no longer be a piece of this crystal. So its figures are unreliable, and none is given as a value.", "The remaining notes are on the crystal's structure and ground state.", "The crystal lies 59 meV per atom above another structure of this formula, a measured one (COD 9011351) in space group Pca2_1.", "In r²SCAN, a gap as narrow as this crystal's is often half the real one, or less."], "on_the_method": {"known_error": "None applies, since it gives no value."}}, "run_times": {"this_property": ["The learned potential PET-OMat, first guess at the structure, which DFT may not use (18 atoms): 9 s on 4 vCPUs (AMD EPYC).", "The learned potential PET-OMat, screening and relaxations of candidate slabs, 3 runs (at most 128 atoms): from 3.1 min (1 face) to 9.1 min (14 faces) on 16 vCPUs (AMD EPYC), summing to 18 min.", "r²SCAN relaxation in a fixed cell, 7 runs (cell with vacuum): from 50 s (36 atoms, 15 k-points, 9 steps) to 5.5 min (90 atoms, 28 k-points, 9 steps) on 16 vCPUs (AMD EPYC), summing to 15 min.", "r²SCAN single point, 10 runs: from 37 s (54 atoms, 18 k-points, cell with vacuum) to 8.3 min (90 atoms, 66 k-points, cell with vacuum) on 16 vCPUs, summing to 27 min.", "r²SCAN single point, 4 runs: from 18 s (18 atoms, 162 k-points) to 39 s (36 atoms, 6 k-points, cell with vacuum) on 4 vCPUs, summing to 1.9 min.", "r²SCAN single point with band energies, 2 runs (cell with vacuum): 75 s (54 atoms, 24 k-points, bands at 22 k-points) and 2.3 min (90 atoms, 18 k-points, bands at 18 k-points) on 16 vCPUs (AMD EPYC).", "r²SCAN single point with band energies, 2 runs (18 atoms, bands at 1 k-point): 8 s (75 k-points) and 9 s (72 k-points) on 4 vCPUs (Intel Xeon).", "HSE06 single point with band energies (18 atoms, 75 k-points, bands at 3 k-points): 39 s on 16 vCPUs (AMD EPYC).", "HSE06 single point, 2 runs: 69 s (18 atoms, 75 k-points) and 7.5 min (36 atoms, 6 k-points, cell with vacuum) on 16 vCPUs (AMD EPYC).", "Together these used 20 vCPU-hours.", "These runs were for 4 cuts of its faces together."]}}